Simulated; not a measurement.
{"formula": "Ba2ZnAl4Ge3", "space_group": "P-4m2", "property": "Bader charges", "method": {"name": "r²SCAN, with Bader's analysis of the density", "program": "our DFT code", "known_error": "In our tests on over 100 crystals, our DFT code's and VASP's mean charges of an element differed by 0.01 e in the median, and by about 0.3 e at most, in perchlorates, where our DFT code's match a calculation with all the electrons."}, "notes": ["Sites are numbered by element in the order of the structure's list, and are given only where an element's atoms differ by 0.05 e or more.", "A Bader charge is not an oxidation state: in a salt it's usually smaller, and in an alloy it also counts how the atoms share the space.", "Our own script averages the atoms' charges, and gives any maximum of the density on a bond between two like atoms of a non-metal or metalloid to those atoms.", "Electrons between the atoms, as in an electride, count as an atom's unless the density has a maximum there."], "structure": {"cell": {"a": 4.67, "c": 10.414}, "sites": [["Ba", "2g", 0, 0.5, 0.2416], ["Zn", "1a", 0, 0, 0], ["Al", "1c", 0.5, 0.5, 0.5], ["Al", "1d", 0, 0, 0.5], ["Al", "2g", 0, 0.5, 0.8804], ["Ge", "1b", 0.5, 0.5, 0], ["Ge", "2g", 0, 0.5, 0.6231]], "relaxed_in": "r²SCAN", "starting_structure": "a calculated one from the Alexandria database"}, "values": {"mean_charges_e": {"Ba": 1.2, "Zn": -0.85, "Al": 1.03, "Ge": -1.88}, "charges_of_unlike_sites_e": {"Al1": 1.12, "Al2": 1.14, "Al3": 0.92, "Ge1": -1.54, "Ge2": -2.05}, "mean_basin_volumes_Å3": {"Ba": 26.1, "Zn": 22.8, "Al": 14.1, "Ge": 31.9}}, "ground_state": {"method": "r²SCAN", "program": "our DFT code", "energy_above_hull_meV_per_atom": 92, "magnetic_order": "none"}, "run_times": {"this_property": ["Our DFT code, r²SCAN single point with Bader charges (10 atoms, 384 k-points): 31 s on 4 vCPUs (AMD EPYC)."]}}